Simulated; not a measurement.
{"series": "the reactions of one O vacancy (at O65, a vacancy of O) in a stack of amorphous Al₂O₃ on β-Ga₂O₃(-201), by the reagent", "what_changes": "the reagent", "about": "These values are gathered from the members' own records, and the series may have further members that aren't given here. A pair of members is compared in the methods that have both. The methods disagree on it if two put it in opposite orders, each by more than any stated margin, and it's otherwise too close to tell if one is within that margin. Signs are counted likewise. A percentage is null where the mean size is within the margin. Agreement between methods doesn't show that they're right.", "quantities": [{"quantity": "the barrier from the start, in eV", "methods_and_checks": [{"for": ["H that leaves", "a proton that strips its H"], "about": "Plane-wave PAW DFT, with waves that fade out about a cutoff of 510 eV and end at 561, the one k-point (¼, ¼, ¼) and 0.01 eV of Gaussian smearing. A learned potential proposed each route, and r²SCAN and HSE06 each relaxed its ends and its elastic band, unless a member's note says otherwise. The other hybrids are single points on HSE06's path, and the other functionals on r²SCAN's. Each member has its own lowest route, so the partner atoms can differ, as well as what the series changes. A route has a start and an end. Each is this route's own local minimum, with the reactants or the products side by side, and their lowest form can lie well under it. Against 10 measured activation energies of H₂'s reaction with dangling bonds and of the H's loss, with zero-point terms, HSE06 was 0.35 eV off on average (16% of their size). That missed our marks, but beat predicting no change between like cases. The others' mean misses were: HISS 0.36 eV (17%), r²SCAN 0.39 eV (18%). At the Si and Ge of a channel, its barriers counted from H₂ in the gas were on average 0.33 eV too low (21%), and its energies to free an H atom 0.48 eV too high (18%). Some of the measured barriers count from H₂ dissolved in the oxide, which could move that first error by 0.1 eV (6%) either way. Those are all in Si, SiGe, SiC or SiO₂, and no other material's, passivant's or step's energy was checked. On amorphous Al₂O₃ on β-Ga₂O₃(-201): The Al₂O₃ has partly ordered, following the crystal, with its O in five planes, so it is no true glass, though its band edges are taken as the glass's."}, {"for": ["H₂"], "about": "Plane-wave PAW DFT, with waves that fade out about a cutoff of 510 eV and end at 561, the one k-point (¼, ¼, ¼) and 0.01 eV of Gaussian smearing. A learned potential proposed each route, and r²SCAN and HSE06 each relaxed its ends and its elastic band, unless a member's note says otherwise. The other hybrids are single points on HSE06's path, and the other functionals on r²SCAN's. Each member has its own lowest route, so the partner atoms can differ, as well as what the series changes. A route has a start and an end. Each is this route's own local minimum, with the reactants or the products side by side, and their lowest form can lie well under it. A site alone was relaxed once from the clean stack's structure, with no search for lower forms. Against 10 measured activation energies of H₂'s reaction with dangling bonds and of the H's loss, with zero-point terms, HSE06 was 0.35 eV off on average (16% of their size). That missed our marks, but beat predicting no change between like cases. The others' mean misses were: HISS 0.36 eV (17%), r²SCAN 0.39 eV (18%). At the Si and Ge of a channel, its barriers counted from H₂ in the gas were on average 0.33 eV too low (21%), and its energies to free an H atom 0.48 eV too high (18%). Some of the measured barriers count from H₂ dissolved in the oxide, which could move that first error by 0.1 eV (6%) either way. Those are all in Si, SiGe, SiC or SiO₂, and no other material's, passivant's or step's energy was checked. On amorphous Al₂O₃ on β-Ga₂O₃(-201): The Al₂O₃ has partly ordered, following the crystal, with its O in five planes, so it is no true glass, though its band edges are taken as the glass's."}], "members": [{"member": "H that leaves", "note": "The step is H in the O vacancy → the vacancy + H on a nearby anion, in a cell of charge +1.", "HSE06": 1.83, "HISS": 2.09, "r²SCAN": 1.8}, {"member": "H₂", "note": "The step is the O vacancy + H₂ → 2 H on its cations. In HSE06 the start's H₂ is stretched, so it is bound to the site and not free. In HSE06 the start lies under 0.03 eV below the top, and so is hardly a minimum. The two paths differ in whether Ga42–H272 changes, so some of the functionals' spread may come from that.", "HSE06": 0.01, "HISS": 0.02}, {"member": "a proton that strips its H", "note": "The step is H in the O vacancy + H on a nearby anion → the vacancy + H₂, in a cell of charge +2.", "HSE06": 1.16, "HISS": 1.27, "r²SCAN": 1.14}], "agreement": {"margin": 0.05, "all methods": {"on_each_member's_sign": {"agree": 2, "disagree": 0, "too_close_to_tell": 1}, "on_each_pair's_order": {"agree": 3, "disagree": 0}}, "HISS against HSE06": {"on_each_member's_sign": {"agree": 2, "disagree": 0, "too_close_to_tell": 1}, "on_each_pair's_order": {"agree": 3, "disagree": 0}, "mean_difference": 0.127, "mean_absolute_difference_as_percent_of_the_mean_size": 12.7, "mean_absolute_difference_in_changes_between_members_as_percent_of_their_mean_size": 13.7}, "r²SCAN against HSE06": {"on_each_member's_sign": {"agree": 2, "disagree": 0}, "on_each_pair's_order": {"agree": 1, "disagree": 0}, "mean_difference": -0.025, "mean_absolute_difference_as_percent_of_the_mean_size": 1.7, "mean_absolute_difference_in_changes_between_members_as_percent_of_their_mean_size": 1.5}}}, {"quantity": "the reverse barrier, in eV", "methods_and_checks": [{"for": ["H that leaves", "a proton that strips its H"], "about": "Plane-wave PAW DFT, with waves that fade out about a cutoff of 510 eV and end at 561, the one k-point (¼, ¼, ¼) and 0.01 eV of Gaussian smearing. A learned potential proposed each route, and r²SCAN and HSE06 each relaxed its ends and its elastic band, unless a member's note says otherwise. The other hybrids are single points on HSE06's path, and the other functionals on r²SCAN's. Each member has its own lowest route, so the partner atoms can differ, as well as what the series changes. A route has a start and an end. Each is this route's own local minimum, with the reactants or the products side by side, and their lowest form can lie well under it. Against 10 measured activation energies of H₂'s reaction with dangling bonds and of the H's loss, with zero-point terms, HSE06 was 0.35 eV off on average (16% of their size). That missed our marks, but beat predicting no change between like cases. The others' mean misses were: HISS 0.36 eV (17%), r²SCAN 0.39 eV (18%). At the Si and Ge of a channel, its barriers counted from H₂ in the gas were on average 0.33 eV too low (21%), and its energies to free an H atom 0.48 eV too high (18%). Some of the measured barriers count from H₂ dissolved in the oxide, which could move that first error by 0.1 eV (6%) either way. Those are all in Si, SiGe, SiC or SiO₂, and no other material's, passivant's or step's energy was checked. On amorphous Al₂O₃ on β-Ga₂O₃(-201): The Al₂O₃ has partly ordered, following the crystal, with its O in five planes, so it is no true glass, though its band edges are taken as the glass's."}, {"for": ["H₂"], "about": "Plane-wave PAW DFT, with waves that fade out about a cutoff of 510 eV and end at 561, the one k-point (¼, ¼, ¼) and 0.01 eV of Gaussian smearing. A learned potential proposed each route, and r²SCAN and HSE06 each relaxed its ends and its elastic band, unless a member's note says otherwise. The other hybrids are single points on HSE06's path, and the other functionals on r²SCAN's. Each member has its own lowest route, so the partner atoms can differ, as well as what the series changes. A route has a start and an end. Each is this route's own local minimum, with the reactants or the products side by side, and their lowest form can lie well under it. A site alone was relaxed once from the clean stack's structure, with no search for lower forms. Against 10 measured activation energies of H₂'s reaction with dangling bonds and of the H's loss, with zero-point terms, HSE06 was 0.35 eV off on average (16% of their size). That missed our marks, but beat predicting no change between like cases. The others' mean misses were: HISS 0.36 eV (17%), r²SCAN 0.39 eV (18%). At the Si and Ge of a channel, its barriers counted from H₂ in the gas were on average 0.33 eV too low (21%), and its energies to free an H atom 0.48 eV too high (18%). Some of the measured barriers count from H₂ dissolved in the oxide, which could move that first error by 0.1 eV (6%) either way. Those are all in Si, SiGe, SiC or SiO₂, and no other material's, passivant's or step's energy was checked. On amorphous Al₂O₃ on β-Ga₂O₃(-201): The Al₂O₃ has partly ordered, following the crystal, with its O in five planes, so it is no true glass, though its band edges are taken as the glass's."}], "members": [{"member": "H that leaves", "note": "The step is H in the O vacancy → the vacancy + H on a nearby anion, in a cell of charge +1.", "HSE06": 0.75, "HISS": 0.79, "r²SCAN": 0.66}, {"member": "H₂", "note": "The step is the O vacancy + H₂ → 2 H on its cations. In HSE06 the start's H₂ is stretched, so it is bound to the site and not free. In HSE06 the start lies under 0.03 eV below the top, and so is hardly a minimum. The two paths differ in whether Ga42–H272 changes, so some of the functionals' spread may come from that.", "HSE06": 1.84, "HISS": 2.13, "r²SCAN": 1.98, "r²SCAN+rVV10": 1.94, "RPBE": 1.54}, {"member": "a proton that strips its H", "note": "The step is H in the O vacancy + H on a nearby anion → the vacancy + H₂, in a cell of charge +2.", "HSE06": 0.56, "HISS": 0.64, "r²SCAN": 0.56}], "agreement": {"margin": 0.05, "all methods": {"on_each_member's_sign": {"agree": 3, "disagree": 0}, "on_each_pair's_order": {"agree": 3, "disagree": 0}}, "HISS against HSE06": {"on_each_member's_sign": {"agree": 3, "disagree": 0}, "on_each_pair's_order": {"agree": 3, "disagree": 0}, "mean_difference": 0.137, "mean_absolute_difference_as_percent_of_the_mean_size": 13.0, "mean_absolute_difference_in_changes_between_members_as_percent_of_their_mean_size": 19.5}, "r²SCAN against HSE06": {"on_each_member's_sign": {"agree": 3, "disagree": 0}, "on_each_pair's_order": {"agree": 3, "disagree": 0}, "mean_difference": 0.0167, "mean_absolute_difference_as_percent_of_the_mean_size": 7.3, "mean_absolute_difference_in_changes_between_members_as_percent_of_their_mean_size": 18.0}}}, {"quantity": "the reaction energy, in eV", "methods_and_checks": [{"for": ["H that leaves", "a proton that strips its H"], "about": "Plane-wave PAW DFT, with waves that fade out about a cutoff of 510 eV and end at 561, the one k-point (¼, ¼, ¼) and 0.01 eV of Gaussian smearing. A learned potential proposed each route, and r²SCAN and HSE06 each relaxed its ends and its elastic band, unless a member's note says otherwise. The other hybrids are single points on HSE06's path, and the other functionals on r²SCAN's. Each member has its own lowest route, so the partner atoms can differ, as well as what the series changes. A route has a start and an end. Each is this route's own local minimum, with the reactants or the products side by side, and their lowest form can lie well under it. Against 10 measured activation energies of H₂'s reaction with dangling bonds and of the H's loss, with zero-point terms, HSE06 was 0.35 eV off on average (16% of their size). That missed our marks, but beat predicting no change between like cases. The others' mean misses were: HISS 0.36 eV (17%), r²SCAN 0.39 eV (18%). At the Si and Ge of a channel, its barriers counted from H₂ in the gas were on average 0.33 eV too low (21%), and its energies to free an H atom 0.48 eV too high (18%). Some of the measured barriers count from H₂ dissolved in the oxide, which could move that first error by 0.1 eV (6%) either way. Those are all in Si, SiGe, SiC or SiO₂, and no other material's, passivant's or step's energy was checked. On amorphous Al₂O₃ on β-Ga₂O₃(-201): The Al₂O₃ has partly ordered, following the crystal, with its O in five planes, so it is no true glass, though its band edges are taken as the glass's."}, {"for": ["H₂"], "about": "Plane-wave PAW DFT, with waves that fade out about a cutoff of 510 eV and end at 561, the one k-point (¼, ¼, ¼) and 0.01 eV of Gaussian smearing. A learned potential proposed each route, and r²SCAN and HSE06 each relaxed its ends and its elastic band, unless a member's note says otherwise. The other hybrids are single points on HSE06's path, and the other functionals on r²SCAN's. Each member has its own lowest route, so the partner atoms can differ, as well as what the series changes. A route has a start and an end. Each is this route's own local minimum, with the reactants or the products side by side, and their lowest form can lie well under it. A site alone was relaxed once from the clean stack's structure, with no search for lower forms. Against 10 measured activation energies of H₂'s reaction with dangling bonds and of the H's loss, with zero-point terms, HSE06 was 0.35 eV off on average (16% of their size). That missed our marks, but beat predicting no change between like cases. The others' mean misses were: HISS 0.36 eV (17%), r²SCAN 0.39 eV (18%). At the Si and Ge of a channel, its barriers counted from H₂ in the gas were on average 0.33 eV too low (21%), and its energies to free an H atom 0.48 eV too high (18%). Some of the measured barriers count from H₂ dissolved in the oxide, which could move that first error by 0.1 eV (6%) either way. Those are all in Si, SiGe, SiC or SiO₂, and no other material's, passivant's or step's energy was checked. On amorphous Al₂O₃ on β-Ga₂O₃(-201): The Al₂O₃ has partly ordered, following the crystal, with its O in five planes, so it is no true glass, though its band edges are taken as the glass's."}], "members": [{"member": "H that leaves", "note": "The step is H in the O vacancy → the vacancy + H on a nearby anion, in a cell of charge +1.", "HSE06": 1.09, "HISS": 1.3, "r²SCAN": 1.14}, {"member": "H₂", "note": "The step is the O vacancy + H₂ → 2 H on its cations. In HSE06 the start's H₂ is stretched, so it is bound to the site and not free. In HSE06 the start lies under 0.03 eV below the top, and so is hardly a minimum. The two paths differ in whether Ga42–H272 changes, so some of the functionals' spread may come from that.", "HSE06": -1.82, "HISS": -2.11}, {"member": "a proton that strips its H", "note": "The step is H in the O vacancy + H on a nearby anion → the vacancy + H₂, in a cell of charge +2.", "HSE06": 0.6}]}]}